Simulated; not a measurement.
{"formula": "Cs2ScGaS4", "space_group": "Fddd", "property": "Bader charges", "method": {"name": "r²SCAN+rVV10, with Bader's analysis of the density", "program": "our DFT code", "known_error": "In our tests on over 100 crystals, our DFT code's and VASP's mean charges of an element differed by 0.01 e in the median, and by about 0.3 e at most, in perchlorates, where our DFT code's match a calculation with all the electrons."}, "notes": ["A Bader charge is not an oxidation state: in a salt it's usually smaller, and in an alloy it also counts how the atoms share the space.", "Our own script averages the atoms' charges, and gives any maximum of the density on a bond between two like atoms of a non-metal or metalloid to those atoms.", "The remaining notes are on the crystal's structure and ground state.", "The gap in r²SCAN+rVV10 is typically 20 to 30% too narrow, by our tests."], "values": {"mean_charges_e": {"Cs": 0.83, "Sc": 1.76, "Ga": 1.22, "S": -1.16}, "mean_basin_volumes_Å3": {"Cs": 40.2, "Sc": 11.2, "Ga": 12.6, "S": 37.5}}, "structure": {"origin_choice": 2, "cell": {"a": 5.927, "b": 13.844, "c": 24.885}, "sites": [["Cs", "16g", 0.125, 0.125, 0.3018], ["Sc", "8a", 0.125, 0.125, 0.125], ["Ga", "8b", 0.125, 0.125, 0.625], ["S", "32h", 0.1087, 0.2802, 0.8237]], "relaxed_in": "r²SCAN+rVV10", "starting_structure": "a calculated one from the Alexandria database"}, "ground_state": {"method": "r²SCAN+rVV10", "program": "our DFT code", "energy_above_hull_meV_per_atom": 86, "magnetic_order": "none"}, "run_times": {"this_property": ["Our DFT code, r²SCAN+rVV10 single point with Bader charges (16 atoms, 80 k-points): 18 s on 16 vCPUs (Intel Xeon)."]}}